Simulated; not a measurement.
{"formula": "Sr3FeTc2O9", "space_group": "P-3m1", "property": "plasma frequency and Fermi velocity", "method": {"name": "r²SCAN+U (U = 2.5 eV on Fe)", "program": "The DFT code and BoltzTraP2 26.3.1", "known_error": "In our tests on 28 metals, its plasma frequencies missed the measured ones by 13% in the median and were mostly too high, most of all in the magnets Fe and FeSn, at 1.7 and 2.6 times the measured."}, "notes": ["BoltzTraP2 interpolated the bands from 204 irreducible k-points. The sums over the Fermi surface are at 300 K, without spin–orbit coupling. The plasma frequency is Drude's, unscreened. All electrons are taken to have one mean free path λ, which isn't calculated. Correlations that make electrons heavier are left out.", "These figures depend on the U, and this method can leave a real Mott insulator metallic.", "These are the figures of the magnetic order that is given, and can change much with that order.", "The remaining notes are on the crystal's structure and ground state.", "r²SCAN+U can choose the wrong magnetic order, or give one to a crystal that really has none."], "caution": "The crystal's structure or ground state is in some doubt; see the notes after the results.", "structure": {"cell": {"a": 5.572, "c": 6.827}, "sites": [["Sr", "1a", 0, 0, 0], ["Sr", "2d", "1/3", "2/3", 0.3398], ["Fe", "1b", 0, 0, 0.5], ["Tc", "2d", "1/3", "2/3", 0.8315], ["O", "3e", 0.5, 0, 0], ["O", "6i", 0.1685, 0.8315, 0.6691]], "relaxed_in": "r²SCAN+U (U = 2.5 eV on Fe)", "starting_structure": "a calculated one from the Alexandria database"}, "values": {"plasma_frequency_eV": 1.52, "rms_fermi_velocity_1e5_m_per_s": 2.13, "resistivity_times_mean_free_path_1e-16_ohm_m2": 46.7, "lowest_plasma_frequency_eV": 0.21, "highest_plasma_frequency_eV": 1.86, "resistivity_times_mean_free_path_along_best_axis_1e-16_ohm_m2": 31.3, "resistivity_times_mean_free_path_along_worst_axis_1e-16_ohm_m2": null}, "ground_state": {"method": "r²SCAN+U", "program": "dft", "energy_above_hull_meV_per_atom": 0, "magnetic_order": "antiferromagnetic"}, "notes_on_the_results": {"notes": ["The plasma frequency is 1.86 eV in the ab plane and 0.21 along c, with a root mean square of 1.52. On their own k-mesh, these sums have 0.24 states per eV and atom at the Fermi level.", "The resistivity times λ is 31.3 × 10⁻¹⁶ Ω m² in the ab plane and 2400 along c, with a harmonic mean of 46.7. A product of over 999 isn't given as a value, since it is only rough, and the k-mesh's noise can make it far too low.", "The remaining notes are on the crystal's structure and ground state.", "The ground state's Fermi level lies about 0.2 eV below a gap of about 1.2 eV, with 2 holes between them for every 30 atoms.", "The crystal comes out as a metal with its U, which suits insulators: a U favours moments, and an order of charges or orbitals that would open a gap can be missed."]}, "run_times": {"this_property": ["r²SCAN+U single point with band energies, 5 runs (30 atoms, 243 k-points, spin-polarised): from 49 s (bands at 31 k-points) to 3.8 min (bands at 320 k-points) on 16 vCPUs (Intel Xeon), summing to 11 min.", "BoltzTraP2, band interpolation and Boltzmann transport, 3 runs (30 atoms, 12 bands): from 3 s (31 irreducible k-points) to 3 s (204 irreducible k-points) on 4 vCPUs (Intel Xeon), summing to 9 s.", "Together these used 2.9 vCPU-hours."]}}